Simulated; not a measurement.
{"formula": "Zr5Al4", "space_group": "P6_3/mcm", "property": "relaxed structure and formation energy", "method": {"name": "r²SCAN", "program": "dft", "known_error": "On alloys and other crystals with few anions or none in our tests, it missed measured formation enthalpies by 0.05 eV per atom and volumes by 1.5% on average. Its competing phases and elements may have used one too. Put on one zero, their energies agreed within 0.13 meV per atom in nine of ten, but about one magnetic run in fifty ended in another state."}, "notes": ["A learned potential took the relaxation's first steps, and DFT finished it. No distortion of lower symmetry was looked for, except any that an order of spins or orbitals brings, so the crystal may be unstable against one.", "The hull is built from a list of measured and predicted phases of these elements, in the same method. Most of those were relaxed by a learned potential and then loosely by DFT, which in a few left the potential's cell as it was.", "In our tests the cohesive energies of 22 transition metals missed by 0.4 eV per atom on average, and a compound carries its elements' errors in proportion.", "The states at the Fermi level are averaged over about 0.1 eV.", "A label such as Zr1 counts that element's sites, in the structure's order.", "The formation energy is relative to ω-Zr (lower in r²SCAN than its usual form) and fcc Al.", "Our list of phases has no other structure of this formula, so none was compared."], "caution": "Some of these results are doubtful; see the notes after them.", "values": {"formation_energy_eV_per_atom": -0.455, "energy_above_hull_meV_per_atom": 64, "cohesive_energy_eV_per_atom": 5.21, "band_gap_eV": 0.0, "states_at_fermi_level_per_eV_per_atom": 0.68, "unenhanced_sommerfeld_coefficient_mJ_per_K2_per_mol_of_atoms": 1.6, "density_g_per_cm3": 5.24, "volume_Å3_per_atom": 19.86, "magnetic_order": "none", "list_of_orders": [{"order": "parallel spins", "energy_meV_per_magnetic_atom": -1.2}, {"order": "no moments", "energy_meV_per_magnetic_atom": 0}], "dimensions_of_bonding": 3, "is_polar": false, "nearest_neighbours_Å": {"Zr–Al": 2.85, "Zr–Zr": 2.9}, "neighbours": {"Zr1": "8 Zr (2 at 2.90 and 6 at 3.34 Å) and 6 Al at 3.04 Å", "Zr2": "7 Al (4 at 2.85, 1 at 2.87 and 2 at 2.97 Å) and 4 Zr at 3.34 Å", "Al1": "6 Zr at 2.85 Å and 2 Al at 2.90 Å", "Al2": "9 Zr at 2.85 to 3.04 Å"}, "lowest_mixture_of_other_formulas": [{"formula": "Zr4Al3", "space_group": "P6/mmm", "share_of_atoms": 0.856, "formation_energy_eV_per_atom": -0.512, "structure_is_from": "the Materials Project"}, {"formula": "Zr6Al7", "space_group": "R-3m", "share_of_atoms": 0.144, "formation_energy_eV_per_atom": -0.558, "structure_is_by_analogy": true}], "energy_above_that_mixture_meV_per_atom": 64}, "measured": ["Measured: formation enthalpy -468 kJ/mol (Knudsen effusion)."], "structure": {"cell": {"a": 8.441, "c": 5.794}, "sites": [["Zr", "4d", "1/3", "2/3", 0], ["Zr", "6g", 0.2902, 0, 0.25], ["Al", "2b", 0, 0, 0], ["Al", "6g", 0.63, 0, 0.25]], "relaxed_in": "r²SCAN", "before_relaxation": {"source": "a calculated one from the Materials Project", "space_group": "P6_3/mcm", "cell": {"a": 8.439, "c": 5.791}, "sites": [["Zr", "4d", "1/3", "2/3", 0], ["Zr", "6g", 0.2911, 0, 0.25], ["Al", "2b", 0, 0, 0], ["Al", "6g", 0.6306, 0, 0.25]]}}, "notes_on_the_results": {"notes": ["In a separate calculation of its elastic constants at 0 K, a strain lowered the structure's energy, so it came out mechanically unstable. These values are for it undistorted.", "The relaxed crystal is itself among the listed phases, one from the Materials Project, and the Materials Project or the COD lists a sample in its space group.", "This is the lowest state found from eight collinear starts. The list's distances and energies, per magnetic atom, are from rougher runs with fewer k-points, on the structure relaxed from parallel spins. With the two compared states relaxed and with the full k-points, the lowest of them loses its moments. The atoms that count as magnetic here are 2/5 of the Zr."]}, "run_times": {"relaxation_and_ground_state": ["r²SCAN single point, 3 runs (18 atoms): from 8 s (150 k-points, light settings) to 15 s (36 k-points, spin-polarised) on 4 vCPUs, summing to 37 s.", "r²SCAN single point, 11 runs: from 9 s (18 atoms, 150 k-points, spin-polarised, light settings) to 83 s (36 atoms, 108 k-points, spin-polarised, light settings) on 16 vCPUs, summing to 4.9 min.", "r²SCAN relaxation, 4 runs (18 atoms): from 10 s (175 k-points, 5 steps) to 14 s (175 k-points, spin-polarised, 2 steps) on 16 vCPUs (AMD EPYC), summing to 50 s.", "r²SCAN single point with band energies (18 atoms, 175 k-points, bands at 78 k-points): 14 s on 16 vCPUs (AMD EPYC).", "Together these used 97 vCPU-minutes."]}}